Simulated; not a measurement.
{"formula": "Ti5PdPt4", "space_group": "P4/mmm", "property": "magnetic moments under pressure", "method": {"name": "r²SCAN, from cells of slightly less and more volume with the shape and atoms relaxed, at 0 K", "program": "dft", "known_error": "In our tests of r²SCAN on three strongly magnetic metals, the net moment's fall with pressure was within 12% of the measured one in two of them, but three times too small in YFe₂, and in 29 crystals whose d ln m/d ln V was 1 or more, another meta-GGA found no magnetic order in half, and typically differed by a factor of two in the rest."}, "notes": ["The values leave out spin–orbit coupling.", "The remaining notes are on the crystal's structure and ground state.", "r²SCAN can give a metal moments that are too large, or that the real one lacks, and can choose the wrong order."], "caution": "The crystal's structure or ground state is in some doubt; see the notes after the results.", "structure": {"cell": {"a": 2.819, "c": 19.363}, "sites": [["Ti", "1a", 0, 0, 0], ["Ti", "2g", 0, 0, 0.2001], ["Ti", "2g", 0, 0, 0.3994], ["Pd", "1d", 0.5, 0.5, 0.5], ["Pt", "2h", 0.5, 0.5, 0.0998], ["Pt", "2h", 0.5, 0.5, 0.3004]], "relaxed_in": "r²SCAN", "starting_structure": "a calculated one from the Alexandria database"}, "values": {"log_moment_slope_with_log_volume": 0.79, "hydrostatic_bulk_modulus_GPa": 199}, "ground_state": {"method": "r²SCAN", "program": "dft", "energy_above_hull_meV_per_atom": 22, "magnetic_order": "antiferromagnetic", "kind_of_order_is_decided_in_this_method": false}, "notes_on_the_results": {"notes": ["With 2% less and more volume (steps of 0.02 in ln V), and the shape and atoms relaxed, in the same magnetic order, the pressure changes by +4.18 and −3.80 GPa, which is a bulk modulus of 199 GPa. Each 1% of volume changes a by 0.36% and c by 0.29%.", "The integral of the spin density's size, which is 0.40 μB per atom, changes by −1.52% when squeezed and by +1.62% when stretched, so d ln m/d ln V is 0.79.", "The remaining notes are on the crystal's structure and ground state.", "The magnetic order is undecided, since the lowest states are too close to rank with confidence."]}, "run_times": {"this_property": ["r²SCAN relaxation in a fixed cell, 5 runs (20 atoms, 324 k-points, spin-polarised): from 28 s (1 step) to 2.5 min (3 steps) on 16 vCPUs, summing to 6.2 min."]}}